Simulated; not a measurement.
{"film": "amorphous Ga–Zn oxide (Ga:Zn = 5:1)", "defect": "an oxygen vacancy", "method": "Plane-wave PAW DFT in VASP 6.6.1, with the potentials In_d, Ga_d_GW, Zn, O and H, at 450 eV, in a periodic amorphous cell of about 72 metal atoms, made self-consistent at the one k-point (¼, ¼, ¼). Each run begins with a rough one in PBEsol, which in a charged cell gives a BRMIX warning, as it starts from neutral atoms. Every run is a single point at a structure that r²SCAN relaxed in our DFT code, in a cell that a learned potential had quenched. A defect's structure is a minimum from a search about one site. It needn't be the lowest there, nor its charge the stable one. The cell has one defect for about 100 O, and a uniform background cancels any charge. Its O are matched to the perfect film's by the least movement, which also names any vacant site, and a distance from the defect is from the nearest of that site and its H. r²SCAN and LAK are meta-GGAs, and HSE06 is a screened hybrid. A quadrupole coupling, as NMR sees it, is C_Q = eQV_zz/h, where V_zz is the largest principal value in size of the electric field gradient at the nucleus, with the atoms at rest and no spin. η is that tensor's asymmetry, from 0 to 1, and near 1 the sign of C_Q means little. Q is 2.85783 for ²H, −25.58 for ¹⁷O, 772 for ¹¹⁵In, 107 for ⁷¹Ga and 122 for ⁶⁷Zn, in mb (Pyykkö, Mol. Phys. 116, 1328, 2018), the last good to 8%. The cores are frozen, so their polarisation is left out. The atoms described are any H, any hydroxyl's O, the nearest metal to any H on metal and, where electrons are trapped, the nearby metal or pair of metals whose spheres gain most s electrons in r²SCAN. Beside an H, those must also match the metals that hold the electrons in our DFT code. If that leaves no O or no metal, the most changed one is added, which is that within 4 Å whose 1s level the defect moves most, up or down. In, Ga and Zn count as bonded to O within 2.65, 2.35 and 2.5 Å, and to H within 2.45, 2.2 and 2.25, and H to O within 1.3.", "film's_making": "The film is modelled by 8 cubic, periodic and stoichiometric cells of 174 atoms, with no surface and no hydrogen of their own. A learned potential cooled each from a melt, at 10 K/ps from 1,900 to 700 K, at no pressure. r²SCAN relaxed the cells to zero pressure, though a cube keeps a shear stress of about 1 GPa, and aged them: it put a vacancy (neutral, and +2) or a proton at each O, or a hydride beside each metal atom, relaxed, undid that and relaxed again, and kept any form that was over 0.04 eV lower with no O–O or metal–metal bond. A wider search can still find lower ones. A sputtered or ALD film isn't made so, and its structure may differ.", "known_errors": "Against PySCF's r²SCAN with all electrons in 11 small molecules, the gradients at In, Ga and Zn were on average 10 to 12% too small with the usual potentials, and 2 to 4% with semicore ones, which free the next s and p shells. With either they were about 4% too small at O, and 3% too large at H. In four cells of amorphous InGaZnO₄, semicore potentials raised In's by 10%, Ga's by 9% and Zn's by 4%. No value here is corrected for that. In five defects' cells with the usual potentials, a cutoff of 600 eV or four k-points moved an element's in r²SCAN by under 1% on average. No larger cell was tried, and no second code has repeated a film.", "lab_check": "Against seven measured couplings of Zn, Ga and O in crystalline oxides and hydroxides, r²SCAN's median miss was 20%, which misses our bar of 15%, LAK's 20% and HSE06's 18%. r²SCAN's were 20 to 26% too small at three Ga, 43% at the one Zn, and up to 17% too large at three O. With semicore potentials, which we tried afterwards, its median miss was 18%. We found none at In or H, or in a film.", "series": "Quadrupole couplings: oxygen vacancies in amorphous Ga–Zn oxide (Ga:Zn = 5:1)", "cell": {"name": "cell 8, site 161", "atoms_with_no_defect": "Ga60 Zn12 O102", "side_Å": 12.8, "film's_density_g/cm³": 5.2}, "charge": "0", "metals_about_the_vacant_site_in_the_perfect_film": "Ga2Zn", "atoms_within_4_Å_of_the_defect_or_described_below,_by_their_numbers_in_this_cell,_xyz_in_Å": "the vacant site: 0.00 0.00 0.00; Ga 3: 0.74 1.10 0.91; Ga 38: 1.19 -1.17 0.24; Zn 71: -2.32 -0.54 -1.04; O 99: -0.30 2.60 0.53; O 127: 1.00 -2.16 -1.33; O 137: 0.42 0.67 2.77; O 108: -1.79 -2.26 -0.40; O 92: 0.82 -2.29 1.66; Ga 12: -0.07 -1.17 2.78; O 152: -1.42 0.25 -2.71; O 165: 2.46 1.77 0.48; O 129: -1.78 -1.45 2.20; O 151: 3.01 -0.97 0.40; Ga 13: 0.18 1.12 -3.07; O 100: 1.74 0.18 -2.86; Ga 32: -0.56 -3.16 -1.40; O 171: 0.25 2.89 -2.38; Ga 54: 3.71 0.61 -0.38; Ga 2: 0.49 3.71 -0.76; O 148: -3.72 0.66 -0.75; Ga 45: 2.39 -1.76 -2.52", "nuclei": [{"nucleus": "¹⁷O of atom 137", "is": "the most changed O within 4 Å", "neighbours_(and_how_many_O_each_metal_has)": "Ga at 1.85 Å (4 O), Ga at 1.90 Å (4 O), Ga at 1.94 Å (3 O)", "from_the_defect_Å": 2.88, "in_the_perfect_film": "Ga at 1.87 Å (4 O), Ga at 1.87 Å (4 O), Ga at 1.92 Å (4 O)", "moved_from_there_Å": 0.05, "in_the_perfect_film_in_r²SCAN": {"C_Q_MHz": 6.08, "η": 0.23}, "C_Q_MHz": {"r²SCAN": 5.65, "LAK": 5.14, "HSE06": 5.9}, "η": {"r²SCAN": 0.45, "LAK": 0.46, "HSE06": 0.45}}, {"nucleus": "⁷¹Ga of atom 3", "is": "a metal with a share of the trapped electrons", "neighbours": "O at 1.87, 1.89 and 1.94 Å; nearest metal Ga at 2.40 Å", "from_the_defect_Å": 1.61, "in_the_perfect_film": "O at 1.83, 1.84, 1.84 and 1.87 Å; nearest metal Ga at 2.95 Å", "moved_from_there_Å": 0.24, "s_electrons_gained_in_r²SCAN": 0.1, "in_the_perfect_film_in_r²SCAN": {"C_Q_MHz": -8.6, "η": 0.41}, "C_Q_MHz": {"r²SCAN": -19.5, "LAK": -20.7, "HSE06": -20.7}, "η": {"r²SCAN": 0.75, "LAK": 0.7, "HSE06": 0.73}}, {"nucleus": "⁷¹Ga of atom 38", "is": "a metal with a share of the trapped electrons", "neighbours": "O at 1.84, 1.84 and 1.87 Å; nearest metal Ga at 2.40 Å", "from_the_defect_Å": 1.68, "in_the_perfect_film": "O at 1.81, 1.81, 1.83 and 1.86 Å; nearest metal Ga at 2.89 Å", "moved_from_there_Å": 0.32, "s_electrons_gained_in_r²SCAN": 0.08, "in_the_perfect_film_in_r²SCAN": {"C_Q_MHz": 10.6, "η": 0.76}, "C_Q_MHz": {"r²SCAN": -12.2, "LAK": -13.6, "HSE06": -13.1}, "η": {"r²SCAN": 0.4, "LAK": 0.36, "HSE06": 0.4}}], "other_atoms_within_4_Å": {"columns": "the atom (and its neighbours), its distance from the defect in Å, C_Q in MHz in the perfect film in r²SCAN, the same here in r²SCAN, LAK and HSE06, and η here in r²SCAN", "rows": ["Zn 71 (3 O, was 4 O) 2.59 22.6 42.3 43.1 43.2 0.77", "O 99 (Ga3) 2.67 4.34 4.75 4.43 4.99 0.57", "O 127 (Ga3) 2.73 6.11 6.06 5.66 6.29 0.32", "O 108 (Ga2Zn) 2.91 5.69 5.99 5.66 6.13 0.22", "O 92 (Ga2Zn) 2.94 5.45 4.93 4.63 5.07 0.23", "Ga 12 (4 O) 3.01 15.3 13.1 13.1 13.6 0.43", "O 152 (Ga2Zn) 3.07 5.76 6.34 5.94 6.55 0.39", "O 165 (Ga3) 3.07 5.15 4.61 4.24 4.83 0.52", "O 129 (Ga3) 3.18 4.41 4.35 4.00 4.54 0.75", "O 151 (Ga3) 3.19 5.48 5.59 5.27 5.75 0.43", "Ga 13 (4 O) 3.28 20.9 18.3 18.4 19.1 0.31", "O 100 (Ga3) 3.35 4.94 4.99 4.69 5.18 0.87", "Ga 32 (4 O) 3.50 10.8 -7.7 -7.6 -8.0 0.81", "O 171 (Ga3) 3.75 5.50 5.50 5.08 5.75 0.20", "Ga 54 (5 O) 3.78 18.7 19.0 19.1 19.5 0.82", "Ga 2 (4 O) 3.82 21.0 18.6 18.7 19.1 0.82", "O 148 (GaZn2, was Ga2Zn) 3.86 5.39 4.31 3.99 4.49 0.85", "Ga 45 (5 O) 3.89 -7.2 -5.7 -5.8 -5.9 0.61"]}, "run_times": ["r²SCAN ground state, with core levels and field gradients, in VASP, 2 runs (173 to 174 atoms): 616 to 838 s each on 16 vCPUs (Intel Xeon).", "LAK ground state, with core levels and field gradients, in VASP (173 atoms): 826 s on 16 vCPUs (AMD EPYC).", "HSE06 ground state, with core levels and field gradients, in VASP (173 atoms): 3,213 s on 16 vCPUs (AMD EPYC)."]}